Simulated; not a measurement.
{"formula": "Pb3O4", "space_group": "P4_2/mbc", "property": "relaxed structure and ground state", "method": {"name": "HSEsol", "program": "dft", "in_general": "The crystal is relaxed with density functional theory in a plane-wave PAW code, using HSEsol, a hybrid of PBEsol with a quarter of exact exchange at short range, with spin. DFT starts from a learned potential's guess (PET-MAD or PET-OMat) where that lies near the starting structure, and from the starting structure too where the guess goes far. A few collinear magnetic orders are tried wherever a moment survives, and the relaxation keeps the starting symmetry unless such an order lowers it. All this is at 0 K, for perfectly ordered crystals, without zero-point energy, spin–orbit coupling, a Hubbard U or long-range dispersion forces. Here r²SCAN relaxes each crystal first and searches its magnetic orders. HSEsol then relaxes it again on a coarser k-mesh, and its energy is corrected to the usual mesh by the change that r²SCAN shows between the two. In HSE06, where we tested it, that leaves an error of about 2 meV per atom in an insulator, and up to 20 in a metal. Where both functionals give a crystal no moments and a gap of over 0.15 eV, and r²SCAN shows that the coarser mesh displaces its structure, that is corrected in the same way.", "caveats": ["Spin–orbit coupling, which is left out, may narrow this gap. In our tests on 186 insulators with lead, pooled over methods from PBE and r²SCAN to hybrids and G₀W₀, it took 0.3 eV off the gap in the median, and up to 1.4.", "HSEsol keeps HSE06's screening length, which HSE06's authors chose partly by its agreement with 13 solids' measured band gaps, and this crystal may have been among them."]}, "structure": {"cell": {"a": 8.809, "c": 6.551}, "sites": [["Pb", "4d", 0, 0.5, 0.25], ["Pb", "8h", 0.1449, 0.1646, 0], ["O", "8g", 0.3297, 0.8297, 0.25], ["O", "8h", 0.0949, 0.6325, 0]], "relaxed_in": "HSEsol", "starting_structure": "a measured one from the Crystallography Open Database", "before_relaxation": {"space_group": "P4_2/mbc", "cell": {"a": 8.811, "c": 6.563}, "sites": [["Pb", "4d", 0, 0.5, 0.25], ["Pb", "8h", 0.14, 0.163, 0], ["O", "8g", 0.329, 0.829, 0.25], ["O", "8h", 0.096, 0.637, 0]]}}, "values": {"volume_Å3_per_atom": 18.15, "density_g_per_cm3": 8.96, "formation_energy_eV_per_atom": -1.005, "band_gap_eV": 2.16, "least_direct_gap_eV": 2.25, "magnetic_order": "none"}, "measured": ["Measured at 293 K: a = 8.811 Å and c = 6.563 Å (Gavarri and Weigel, Journal of Solid State Chemistry, 1975; COD 9012124). The relaxed volume is 0.2% smaller. In the measured cell, the relaxed fractional coordinates put every atom within 0.05 Å of its measured place."], "notes_on_the_results": {"notes": ["Relaxed Pb₃O₄: space group P4_2/mbc, 28 atoms in the primitive cell, 18.15 Å³ per atom, 8.96 g/cm³", "Neighbours: Pb1 has 6 O (2 at 2.12 and 4 at 2.18 Å) [PbO₆ octahedron, angles 82 to 99°]. Pb2 has 4 O (2 at 2.20, 1 at 2.31 and 1 at 2.77 Å) [PbO₄, all to one side, with angles of 70, 89, 96 and 147°]. O1 has 3 Pb (1 at 2.12 and 2 at 2.20 Å). O2 has 4 Pb (2 at 2.18, 1 at 2.31 and 1 at 2.77 Å). The shortest Pb–Pb distance is 3.28 Å.", "Formation energy: −1.005 eV per atom, from fcc Pb (space group Fm-3m) and O₂ molecules.", "Magnetism: no moments.", "r²SCAN had relaxed the crystal to 18.76 Å³ per atom.", "Band gap (HSEsol): 2.16 eV, indirect, from M to Γ. The least direct gap is 2.25 eV, at Γ. Spin–orbit coupling, which is left out, may narrow this gap. In our tests on 186 insulators with lead, pooled over methods from PBE and r²SCAN to hybrids and G₀W₀, it took 0.3 eV off the gap in the median, and up to 1.4. On this structure r²SCAN's gap is 1.66 eV, and its least direct gap is 1.75 eV."]}, "run_times": {"this_calculation": ["r²SCAN single point, 4 runs (28 atoms): from 11 s (3×3×3 k-mesh) to 48 s (16 k-points, spin-polarised) on 4 vCPUs (Intel Xeon), summing to 97 s.", "r²SCAN relaxation (28 atoms, 16 k-points, 5 steps): 46 s on 4 vCPUs (Intel Xeon Platinum 8375C).", "HSEsol relaxation (28 atoms, 3×3×3 k-mesh, 5 steps): 4.7 min on 16 vCPUs (AMD EPYC).", "r²SCAN single point with band energies, 2 runs (28 atoms, 24 k-points): 8 s (bands at 22 k-points) and 11 s (bands at 59 k-points) on 16 vCPUs (AMD EPYC).", "HSEsol single point with band energies (28 atoms, 36 k-points, bands at 1 k-point): 94 s on 16 vCPUs (AMD EPYC).", "Together these used 1.9 vCPU-hours."]}}